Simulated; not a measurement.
{"formula": "Ba4AgAuO6", "space_group": "Cmcm", "property": "quasiparticle band gap", "method": {"name": "G₀W₀ from r²SCAN with the DFT code's correction for the incomplete basis, without phonons or spin–orbit coupling, but for the values that name the coupling", "program": "The DFT code, with the basis correction from", "known_error": "In our tests on 29 compounds of Ag, G₀W₀ from r²SCAN with the basis correction and the self-energy's diagonal alone missed 16 measured band gaps by 0.2 eV on average (by 7% in the median) and by 0.4 at worst, and was too wide in 4 and too narrow in 12. It lay from 0.27 eV below to 0.70 eV above the 13 measured optical gaps, which excitons can lower, and differed from them by 9% in the median. Spin–orbit coupling was included in those tests."}, "notes": ["For the gap with spin–orbit coupling, each band edge is moved as the coupling moves it in r²SCAN.", "Excitons absorb light below this gap: by some tens of meV in a covalent semiconductor, by up to several tenths of an eV in an oxide, and by 1 to 4 eV where molecular ions or separate groups, such as NO₂⁻ or VO₄³⁻, hold them.", "Coordinates of k are in the reciprocal axes of the conventional cell."], "values": {"band_gap_eV": 3.48, "gap_type": "indirect, but nearly direct", "valence_top_at": "near k = (0, 0.24, 0)", "conduction_bottom_at": "near k = (1, 0, 0.39)", "least_direct_gap_eV": 3.61, "least_direct_gap_at": "near k = (0, 0.24, 0)", "numerical_error_eV": 0.3, "quasiparticle_weight_at_valence_top": 0.75, "quasiparticle_weight_at_conduction_bottom": 0.77, "gap_between_the_same_states_in_r²SCAN_eV": 2.23, "gap_between_the_same_states_with_bare_exchange_eV": 10.2, "band_gap_with_spin_orbit_eV": 3.51, "conduction_bottom_with_spin_orbit_at": "zone-boundary point k = (1, 0, 0.5)", "least_direct_gap_with_spin_orbit_eV": 3.62}, "structure": {"cell": {"a": 13.258, "b": 5.807, "c": 11.431}, "sites": [["Ag", "4c", 0, 0.4052, 0.25], ["Ba", "8e", 0.3536, 0, 0], ["Ba", "8g", 0.1457, 0.9338, 0.25], ["Au", "4a", 0, 0, 0], ["O", "8e", 0.1538, 0, 0], ["O", "8f", 0, 0.27, 0.6089], ["O", "8g", 0.1598, 0.4022, 0.25]], "relaxed_in": "r²SCAN", "starting_structure": "a measured one from the Crystallography Open Database"}, "ground_state": {"method": "r²SCAN", "program": "dft", "energy_above_hull_meV_per_atom": 0, "band_gap_eV": 2.22, "band_gap_with_spin_orbit_eV": 2.23, "magnetic_order": "none"}, "notes_on_the_results": {"notes": ["On 12 k-points, with the screening and the empty bands cut off at 100 eV, G₀W₀'s gap is an unconverged 3.48 eV between the final edge states. Extrapolating the mesh, from 6 and 12 points, changes that by 0.00 eV. The DFT code's own correction for the incomplete basis, taken from two further runs on that finer mesh, one without it and one with it and with the program's own choice of bands and screening cutoff, changes it by 0.00 eV. An edge lies between the mesh's points, where the correction is interpolated. The numerical error is about ±0.30 eV, mostly from the basis. The basis's share of that error isn't measured for this crystal, but is taken as 40% of the correction, and at least 0.25 eV.", "The compact d levels of Ag and Au converge very slowly with the basis in GW, so where they form a band edge, the gap rests on the DFT code's correction for that basis, and may be off by a few tenths of an eV. Its accuracy isn't established for Au, where the error may be larger.", "Spin–orbit coupling changes r²SCAN's gap by under 0.02 eV.", "As is usual, this G₀W₀ takes only the self-energy's diagonal, and linearises the quasiparticle equation. The weights Z are from the runs without the basis correction.", "The DFT code gives the quasiparticle levels and their correction for the basis, and our own scripts extrapolate them in k-points and interpolate them onto a denser mesh of k-points."]}, "run_times": {"this_property": ["G₀W₀@r²SCAN quasiparticle energies with their ground state (24 atoms, 6 k-points, 1,113 bands, 100 eV screening cutoff): 71 s on 4 vCPUs (AMD EPYC).", "G₀W₀@r²SCAN quasiparticle energies with their ground state (24 atoms, 12 k-points, 1,113 bands, 100 eV screening cutoff): 29 s on 16 vCPUs (Intel Xeon).", "r²SCAN single point with band energies, 2 runs (24 atoms, 24 k-points): 41 s (bands at 5 k-points) and 49 s (bands at 4 k-points) on 4 vCPUs (Intel Xeon).", "G₀W₀@r²SCAN quasiparticle energies without the basis correction, with their ground state (24 atoms, 12 k-points, 1,113 bands, 100 eV screening cutoff): 3.4 min on 4 vCPUs (Intel Xeon).", "G₀W₀@r²SCAN quasiparticle energies with the basis correction, with their ground state (24 atoms, 12 k-points, 681 bands, 101 eV screening cutoff): 3.3 min on 4 vCPUs (Intel Xeon).", "r²SCAN+SOC single point with band energies (24 atoms, 24 k-points, with a search for the band edges over many further k-points): 57 s on 16 vCPUs (Intel Xeon).", "Together these used 61 vCPU-minutes."]}}